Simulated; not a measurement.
{"formula": "AgBiP2Se6", "space_group": "R-3", "property": "relaxed structure and ground state", "method": {"name": "PBE0", "program": "dft", "in_general": "The crystal is relaxed with density functional theory in a plane-wave PAW code, using PBE0, a hybrid functional with a quarter of exact exchange, with spin. DFT starts from a learned potential's guess (PET-MAD or PET-OMat) where that lies near the starting structure, and from the starting structure too where the guess goes far. A few collinear magnetic orders are tried wherever a moment survives, and the relaxation keeps the starting symmetry unless such an order lowers it. All this is at 0 K, for perfectly ordered crystals, without zero-point energy, spin–orbit coupling, a Hubbard U or long-range dispersion forces. Here r²SCAN relaxes each crystal first and searches its magnetic orders. PBE0 then relaxes it again on a coarser k-mesh, and its energy is corrected to the usual mesh by the change that r²SCAN shows between the two. In HSE06, where we tested it, that leaves an error of about 2 meV per atom in an insulator, and up to 20 in a metal. Where both functionals give a crystal no moments and a gap of over 0.15 eV, and r²SCAN shows that the coarser mesh displaces its structure, that is corrected in the same way.", "caveats": ["Here k is in the reciprocal axes of the conventional cell. PBE0 is meant for wide gaps. In our tests, those that it put under 5 eV were 0.5 eV too wide on average, though ZnO's and AgCl's were a little too narrow.", "Spin–orbit coupling, which is left out, may narrow this gap. In our tests on 266 insulators with bismuth, pooled over methods from PBE and r²SCAN to hybrids and G₀W₀, it took 0.45 eV off the gap in the median, and up to 1.7."]}, "values": {"volume_Å3_per_atom": 29.05, "density_g_per_cm3": 4.87, "formation_energy_eV_per_atom": -0.25, "band_gap_eV": 2.93, "least_direct_gap_eV": 3.09, "magnetic_order": "none"}, "structure": {"cell": {"a": 6.711, "c": 44.676}, "sites": [["Ag", "6c", 0, 0, 0.0915], ["Bi", "6c", 0, 0, 0.4131], ["P", "6c", 0, 0, 0.2256], ["P", "6c", 0, 0, 0.2758], ["Se", "18f", -0.0065, 0.3662, 0.6231], ["Se", "18f", 0.0136, 0.646, 0.8768]], "relaxed_in": "PBE0", "starting_structure": "a measured one from the Crystallography Open Database", "before_relaxation": {"space_group": "R-3", "cell": {"a": 6.652, "c": 39.615}, "sites": [["Ag", "6c", 0, 0, 0.0944], ["Bi", "6c", 0, 0, 0.412], ["P", "6c", 0, 0, 0.2221], ["P", "6c", 0, 0, 0.279], ["Se", "18f", 0.0012, 0.3761, 0.6278], ["Se", "18f", 0.0098, 0.6437, 0.8712]]}}, "measured": ["Measured at an unlisted temperature: a = 6.652 Å and c = 39.615 Å (Gave et al., Inorganic Chemistry, 2005; COD 4327327). The relaxed volume is 14.8% larger. In the measured cell, the relaxed fractional coordinates put every atom within 0.23 Å of its measured place."], "notes_on_the_results": {"notes": ["Relaxed AgBiP₂Se₆: space group R-3, 20 atoms in the primitive cell, 29.05 Å³ per atom, 4.87 g/cm³", "Neighbours: Ag has 6 Se (3 at 2.81 and 3 at 3.04 Å) [AgSe₆ octahedron, angles 76 to 97°]. Bi has 6 Se (3 at 2.95 and 3 at 2.96 Å) [BiSe₆ octahedron, angles 81 to 96°]. P1 has 3 Se at 2.19 Å and 1 P at 2.25 Å. P2 has 3 Se at 2.18 Å and 1 P at 2.25 Å. Se1 has 1 P at 2.18 Å, 1 Bi at 2.96 Å and 1 Ag at 3.04 Å. Se2 has 1 P at 2.19 Å, 1 Ag at 2.81 Å and 1 Bi at 2.95 Å. The shortest Ag–Bi distance is 3.91 Å.", "The strongest bonds, judged by their lengths, form layers, and the shortest contact between those is Se–Se at 4.45 Å.", "DFT ends in this structure both from the starting structure and from a learned potential's guess. Those two relaxations were in r²SCAN, from whose result PBE0 went on.", "Formation energy: −0.250 eV per atom, from fcc Ag (space group Fm-3m), rhombohedral Bi (space group R-3m), black P (space group Cmce; measured enthalpies usually start from red P or else from white P, which lies higher) and trigonal Se (space group P3_121).", "Magnetism: no moments.", "r²SCAN had relaxed the crystal to 27.20 Å³ per atom.", "Band gap (PBE0): 2.93 eV, indirect, from a point near k = (0.14, 0.13, 0.05) to Γ. At their nearest, the two edges' k-points lie 0.25 Å⁻¹ apart. The least direct gap is 3.09 eV, at Γ. Spin–orbit coupling, which is left out, may narrow this gap. In our tests on 266 insulators with bismuth, pooled over methods from PBE and r²SCAN to hybrids and G₀W₀, it took 0.45 eV off the gap in the median, and up to 1.7. On this structure r²SCAN's gap is 1.84 eV, and its least direct gap is 1.95 eV. Here k is in the reciprocal axes of the conventional cell. PBE0 is meant for wide gaps. In our tests, those that it put under 5 eV were 0.5 eV too wide on average, though ZnO's and AgCl's were a little too narrow."]}, "run_times": {"this_calculation": ["r²SCAN single point, 3 runs (20 atoms): from 8 s (16 k-points) to 15 s (25 k-points, spin-polarised) on 4 vCPUs (AMD EPYC), summing to 37 s.", "r²SCAN single point (20 atoms, 98 k-points): 33 s on 16 vCPUs (Intel Xeon).", "r²SCAN relaxation, 4 runs (20 atoms): from 6 s (16 k-points, 3 steps) to 24 s (25 k-points, 7 steps) on 16 vCPUs, summing to 54 s.", "PBE0 relaxation, 2 runs (20 atoms, 16 k-points): 64 s (2 steps) and 3.6 min (10 steps) on 16 vCPUs.", "r²SCAN single point with band energies, 3 runs (20 atoms, 25 k-points): from 9 s (bands at 33 k-points) to 15 s (bands at 27 k-points) on 16 vCPUs, summing to 36 s.", "PBE0 single point with band energies (20 atoms, 25 k-points, bands at 4 k-points): 90 s on 16 vCPUs (AMD EPYC).", "Together these used 2.2 vCPU-hours."]}}